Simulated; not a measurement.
{"formula": "LaFe9Al4", "space_group": "I4/mcm", "property": "Bader charges", "method": {"name": "r²SCAN, with Bader's analysis of the density", "program": "our DFT code", "known_error": "In our tests on over 100 crystals, our DFT code's and VASP's mean charges of an element differed by 0.01 e in the median, and by about 0.3 e at most, in perchlorates, where our DFT code's match a calculation with all the electrons."}, "notes": ["Sites are numbered by element in the order of the structure's list, and are given only where an element's atoms differ by 0.05 e or more.", "A Bader charge is not an oxidation state: in a salt it's usually smaller, and in an alloy it also counts how the atoms share the space.", "Our own script averages the atoms' charges, and gives any maximum of the density on a bond between two like atoms of a non-metal or metalloid to those atoms.", "Electrons between the atoms, as in an electride, count as an atom's unless the density has a maximum there.", "The remaining notes are on the crystal's structure and ground state.", "r²SCAN puts the magnetic metals Cr, Fe and Co too low in energy beside many of their compounds, so one that has been made can seem unstable, most of all where that element is among its competing phases.", "r²SCAN can give a metal moments that are too large, or that the real one lacks, and can choose the wrong order."], "structure": {"cell": {"a": 8.283, "c": 11.811}, "sites": [["La", "4a", 0, 0, 0.25], ["Fe", "4d", 0, 0.5, 0], ["Fe", "16k", 0.0601, 0.206, 0], ["Fe", "16l", 0.1085, 0.6085, 0.3255], ["Al", "16l", 0.1832, 0.6832, 0.1221]], "relaxed_in": "r²SCAN", "starting_structure": "a calculated one from the Alexandria database"}, "values": {"mean_charges_e": {"La": 1.52, "Fe": -0.68, "Al": 1.15}, "charges_of_unlike_sites_e": {"Fe1": -0.66, "Fe2": -0.6, "Fe3": -0.77}, "mean_basin_volumes_Å3": {"La": 21.7, "Fe": 15.7, "Al": 9.8}}, "ground_state": {"method": "r²SCAN", "program": "our DFT code", "energy_above_hull_meV_per_atom": 55, "magnetic_order": "ferromagnetic"}, "run_times": {"this_property": ["Our DFT code, r²SCAN single point with Bader charges (28 atoms, 6×6×6 k-mesh, spin-polarised): 1.7 min on 16 vCPUs (Intel Xeon)."]}}